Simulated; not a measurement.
{"fragment": "SiH2CH3", "formula": "SiCH5", "covered_by": "CO*, 4 in the cell, or 3.0 a nm²", "face": "Mo₃Si(110)", "about": "Part of a network of reactions for the thermal atomic layer deposition of Mo3Si on itself. The slab was cut from the crystal at rev-vdW-DF2's lattice (a = 4.891 Å), and is 6.7 Å thick, with its lowest 44% of atoms held and Si outermost. In rev-vdW-DF2 it had the lowest surface energy of 15 endings of 5 low-index faces that aren't polar, each in its smallest cell, at chemical potentials midway between those of the film's equilibria with its two neighbouring solids. In rev-vdW-DF2's tests of this slab with Cl, CO and an adatom, a finer k-mesh than the energies' moved an energy of adsorption by up to 0.008 eV (0.5%), a wider cell (where the site was the same) by 0.005 eV (0.3%), and more held layers by 0.05 eV (3.1%), where the percentages are of those energies' mean size.", "method": "Plane-wave PAW DFT in our DFT code. rev-vdW-DF2 made the structures and vibrations, from starts that learned potentials proposed, and r²SCAN+rVV10, optB88-vdW and RPBE are single points on those structures. optB88-vdW is close kin to rev-vdW-DF2, so their agreement shows little. RPBE has no dispersion, so it binds large fragments too weakly, to the slab and to each other. A star marks what is adsorbed. Energies are electronic, with no zero-point energy unless they say so. PET-MAD ran with D3 dispersion. The slab is Mo48Si24, with its lowest 32 atoms held, in a cell of 1.35 nm² by 22.5 Å, with a dipole correction. Its k-mesh is 2×2 shifted for structures and 3×3 shifted for energies, which are extrapolated from a Gaussian smearing of 0.2 eV. Each energy had a search for lower electronic states. rev-vdW-DF2's also tested for a magnet, and the other methods have spin only where it found one. In a bond or a structure the slab's atoms are marked (s) and the layer's (l), and z is from the slab's highest atom under the layer alone. Atoms count as bonded within 1.22 times the sum of their covalent radii plus 0.1 Å, and hollows of different stacking aren't told apart. Wavenumbers are with the slab held still, so by the reduced mass the stretch of a bond to one of its atoms is too low, by up to about half where that atom is much the lighter. The layer is held still too, so the stretch of a heavy atom's bond to one of its light atoms can be several times too low. The layer's copies are spectators, and whatever the equation names is added to them. Every structure has that same count, which stay whole on the slab but are arranged anew, and its energy is taken against the layer alone, as its own search arranged it, which needn't be the lowest way. What is added can squeeze the spectators into the rest of a small cell, which can cost more than on a wide face at this coverage. Only a metal atom that is added, bare or in a complex, may bond to spectators, and not if one of its ligands is their like. Any other bond to one counts as another species, and so as another step. Whether such a layer would form, or last at a process's temperature, isn't tested here.", "the_layer_alone_in_rev-vdW-DF2": {"copies_by_their_bonds": {"C to 1 Mo": 4}}, "known_errors": ["Against 9 binding energies of H, O and small molecules on Ru, Rh and Ir, derived from measurements, the mean absolute error was 0.33 eV (29% of the mean size) in rev-vdW-DF2, 0.49 (43%) in r²SCAN+rVV10, 0.33 (29%) in optB88-vdW and 0.29 (25%) in RPBE. In rev-vdW-DF2, all of them were too strong. RPBE's error is mostly that of NH₃ and two alkanes, which it binds too weakly or not at all. In rev-vdW-DF2, 7 differences between them of over 0.2 eV (0.61 on average) were 25% off, and 100% had the right sign. So rev-vdW-DF2 missed our pass mark (0.2 eV and 25%, with differences under 50% off and 85% right in sign). Trends between faces are barely tested. No measured case had a halogen, a precursor or a large ligand, or was on Mo or a compound.", "That check is of clean faces. Among spectators only two values were checked, water's binding among O on Ru and CO's barrier to burning among O on Rh (with 0.44 of a layer, against the measured 0.5), and the mean absolute error was 0.18 eV (20% of the mean size) in rev-vdW-DF2, 0.33 (37%) in r²SCAN+rVV10, 0.18 (21%) in optB88-vdW and 0.27 (30%) in RPBE. These are too few for a pass.", "A lower arrangement may exist. A fragment that is no step's reactant has seldom had such a start.", "Of 161 random states and tops on covered faces, a search twice as long from another seed found one lower by over 0.1 eV for 29 (18%), by 1.12 eV at most, and only a higher one for 25. It found one for 1 of the 2 that had none.", "In 14 random cases with no spin in the narrower cells, VASP's r²SCAN+rVV10 gave the saddles' heights over their two ends within 0.008 eV of this program's on average (1.0% of their mean size), and 0.04 eV at worst."], "search": "The learned potential PET-MAD relaxed 64 starts, and then 48 changes to the lowest. Some were set aside, as it bonded to a spectator (3 starts); it broke up (1 start). Another learned potential relaxed the lowest again. DFT relaxed 5 of the proposed structures.", "reaction": "CH4(g) + SiH4(g) → SiH2CH3* + 1.5 H2(g)", "its_energy_eV": {"covered": {"rev-vdW-DF2": -1.13, "r²SCAN+rVV10": -1.24, "optB88-vdW": -0.96, "RPBE": -0.45, "range": "0.79 eV, 84% of their mean size (0.28 eV without RPBE)", "signs": "agree"}, "clean": {"rev-vdW-DF2": -1.08, "r²SCAN+rVV10": -1.2, "optB88-vdW": -0.9, "RPBE": -0.41}}, "rise_from_the_clean_face_eV": {"rev-vdW-DF2": -0.06, "r²SCAN+rVV10": -0.04, "optB88-vdW": -0.06, "RPBE": -0.04, "range": "0.02 eV, of values near zero (0.02 eV without RPBE)", "signs": "agree"}, "in_rev-vdW-DF2": {"bonded": "Si to 2 Mo and 2 Si; H to 1 Mo (×2)", "bonded_on_the_clean_face": "Si to 2 Mo and 2 Si; H to 1 Mo (×2)", "bonds_to_the_slab_Å": {"Si5–Si(s)": [2.45, 2.67], "Si5–Mo(s)": [2.51, 2.52], "H6–Mo(s)": [1.79], "H7–Mo(s)": [1.8]}, "own_bonds_Å": {"C1–H2": 1.1, "C1–H3": 1.1, "C1–H4": 1.1, "C1–Si5": 1.87, "Si5–H6": 1.78, "Si5–H7": 1.75}, "bader_charge_e": -0.2, "bader_charges_e": {"C1": -0.73, "H2": 0.05, "H3": 0.04, "H4": 0.05, "Si5": 1.32, "H6": -0.45, "H7": -0.48}, "work_function_eV": {"the_layer_alone": 5.27, "with_it": 4.87}, "wavenumbers_cm-1": "79 92 128 139 244 274 568 608 721 751 783 874 1001 1236 1395 1396 1620 1651 2950 3028 3045", "to_the_nearest_spectators_Å": ["Si5–C(l) 3.75", "Si5–C(l) 3.91", "Si5–C(l) 5.97"], "structure_Å": "C1 0.00 0.00 3.30; H2 1.02 0.25 3.65; H3 -0.27 -0.99 3.69; H4 -0.70 0.75 3.70; Si5 -0.06 0.00 1.44; H6 -0.50 1.72 1.31; H7 0.63 -1.60 1.29; Mo(s) 0.47 -1.52 -0.50; Mo(s) -0.30 1.62 -0.47; Si(s) -1.97 -0.62 0.03; Si(s) 2.08 0.70 0.01; C(l) -3.48 1.54 1.59; C(l) 3.59 -1.41 1.61; C(l) -4.44 -4.06 1.60"}, "run_times": ["a search for a fragment's layers with the learned potential PET-MAD (112 atoms): 2,717 s on 16 vCPUs (AMD EPYC).", "anneals by molecular dynamics, and relaxations with a learned potential, and not DFT (80 atoms): 145 s on one shared H100.", "relaxations with a learned potential, and not DFT, 2 runs (80 to 87 atoms): 1 to 2 s each on one shared H100.", "rev-vdW-DF2 relaxation of a slab in our DFT code, 10 runs (80 to 87 atoms): 59 to 322 s each on 16 vCPUs (AMD EPYC, Intel Xeon).", "rev-vdW-DF2 single point on a slab in our DFT code, with a search for lower electronic states, 3 runs (80 to 87 atoms): 21 to 348 s each on 16 vCPUs (AMD EPYC).", "a search for a fragment's poses with the learned potential PET-MAD (79 atoms): 223 s on 16 vCPUs (AMD EPYC).", "a search for a fragment's poses among spectators with the learned potential PET-MAD (87 atoms): 478 s on 16 vCPUs (Intel Xeon).", "r²SCAN+rVV10 single point on a slab in our DFT code, with a search for lower electronic states, 2 runs (80 to 87 atoms): 187 to 323 s each on 16 vCPUs (AMD EPYC, Intel Xeon).", "optB88-vdW single point on a slab in our DFT code, with a search for lower electronic states, 2 runs (80 to 87 atoms): 62 to 167 s each on 16 vCPUs (AMD EPYC, Intel Xeon).", "RPBE single point on a slab in our DFT code, with a search for lower electronic states, 2 runs (80 to 87 atoms): 64 to 98 s each on 16 vCPUs (AMD EPYC, Intel Xeon).", "rev-vdW-DF2 force constants of an adsorbate by finite differences in our DFT code, 2 runs (87 atoms): 197 to 1,126 s each on 16 vCPUs (AMD EPYC, Intel Xeon)."]}